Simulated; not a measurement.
{"formula": "Ba2BiTeO6", "space_group": "Fm-3m", "property": "Bader charges", "method": {"name": "r²SCAN, with Bader's analysis of the density", "program": "our DFT code", "known_error": "In our tests on over 100 crystals, our DFT code's and VASP's mean charges of an element differed by 0.01 e in the median, and by about 0.3 e at most, in perchlorates, where our DFT code's match a calculation with all the electrons."}, "notes": ["A Bader charge is not an oxidation state: in a salt it's usually smaller, and in an alloy it also counts how the atoms share the space.", "Our own script averages the atoms' charges, and gives any maximum of the density on a bond between two like atoms of a non-metal or metalloid to those atoms.", "Electrons between the atoms, as in an electride, count as an atom's unless the density has a maximum there.", "The values leave out spin–orbit coupling."], "values": {"mean_charges_e": {"Ba": 1.61, "Bi": 1.9, "Te": 2.8, "O": -1.32}, "mean_basin_volumes_Å3": {"Ba": 24.4, "Bi": 16.4, "Te": 10.7, "O": 14.6}}, "structure": {"cell": {"a": 8.678}, "sites": [["Ba", "8c", 0.25, 0.25, 0.25], ["Bi", "4a", 0, 0, 0], ["Te", "4b", 0.5, 0.5, 0.5], ["O", "24e", 0.2651, 0, 0]], "relaxed_in": "r²SCAN", "starting_structure": "a calculated one from the Alexandria database"}, "ground_state": {"method": "r²SCAN", "program": "our DFT code", "energy_above_hull_meV_per_atom": 109, "magnetic_order": "none"}, "run_times": {"this_property": ["Our DFT code, r²SCAN single point with Bader charges (10 atoms, 8×8×8 k-mesh): 9 s on 4 vCPUs (Intel Xeon)."]}}